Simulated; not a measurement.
{"formula": "La2SeS", "space_group": "R-3m", "property": "optical response and colour of a metal", "method": {"name": "r²SCAN+rVV10", "program": "dft", "known_error": "In our tests on 21 metals, its reflectance near 633 nm missed the measured one by 4 percentage points in the median, but by 19 to 28 in copper, TiN and AuAl₂, and in an earlier test by 38 in VN."}, "notes": ["The spectrum is that of independent particles, without local fields or spin–orbit coupling. The free electrons' damping isn't calculated, but taken as 0.1 eV. The transitions between bands are smeared by 0.1 eV, and their lifetimes, which would smooth peaks and dips, are left out.", "A reflectance is a flat surface's at normal incidence, and the colour is that of its mirror reflection in daylight. They and ε are means over polarisations. The film is free-standing and has that mean ε, and the sunlight is AM1.5G. The sphere is far smaller than the wavelength, and a value for a range is a mean over photon energy.", "r²SCAN+rVV10 misplaces the f levels of La, so the transitions from or to them are unreliable.", "The lowest plasmon is taken as the first energy at which ε₁ rises through zero with an ε₂ under 2, or under 5 if that zero is sharp. The strongest peak of energy loss can lie far higher. Over 8 eV ε₁ often grazes zero, so the plasmon can be many eV wide, and another zero could have counted. Its energy hasn't been tested against measurement."], "structure": {"cell": {"a": 4.212, "c": 20.83}, "sites": [["La", "6c", 0, 0, 0.2437], ["Se", "3a", 0, 0, 0], ["S", "3b", 0, 0, 0.5]], "relaxed_in": "r²SCAN+rVV10", "starting_structure": "a calculated one from the Alexandria database"}, "values": {"unscreened_plasma_energy_of_free_electrons_eV": 3.89, "least_unscreened_plasma_energy_over_polarisations_eV": 2.83, "polarisation_of_plasmon_and_onset": "across c", "lowest_plasmon_eV": 11.61, "interband_onset_eV": null, "reflectance_percent": {"450 nm": 18, "550 nm": 20, "633 nm": 57, "650 nm": 62}, "permittivity_at_633_nm": {"ε1": -2.7, "ε2": 2.2}, "interband_ε2": {"0.5 eV": 68, "0.75 eV": 40, "1 eV": 13, "1.25 eV": 5.6, "1.5 eV": 3.4, "2 eV": 1.9, "3 eV": 2.8, "5 eV": 5.8}, "plasmonic_quality_−ε1/ε2_at_633_nm": 1.2, "colour_CIELAB": {"L*": 59, "a*": 28, "b*": 17, "C*": 33}, "sunlight_absorbed_by_an_opaque_piece_percent": 41, "daylight_through_a_10_nm_film_percent": 76, "width_of_hyperbolic_range_eV": 0.0, "absorption_of_a_small_sphere_in_water_um2_per_um3": {"400 to 700 nm": 39, "700 to 1350 nm": 11}, "mean_interband_ε2_from_800_to_2500_nm": 23}, "ground_state": {"method": "r²SCAN+rVV10", "program": "dft", "energy_above_hull_meV_per_atom": 0, "magnetic_order": "none"}, "notes_on_the_results": {"notes": ["The free electrons' plasma energy is 3.89 eV (4.3 across c and 2.8 along c). The plasmon is given for light polarised across c, where the crystal conducts best. That polarisation's ε₁ first rises through zero at 2.21 eV, but with an ε₂ of 2.2 that is too damped to count as a plasmon. With such a loss a zero counts only if its width is under a fifth of its energy, and this one's width is 0.53 eV. The lowest zero that is sharp, or has little loss, is the plasmon at 11.61 eV.", "Up to 8 eV, the mean ε₂ of the transitions between bands has local peaks of 3.1 at 2.6 eV and 8.3 at 6.0 eV. For light polarised across c, the ε₂ of the transitions between bands is already over 1 at 0.3 eV, the lowest energy that is looked at, so no onset is given. A clear window, in which it stays under 1 just above the plasmon, is looked for only where the plasmon lies under 5 eV.", "Between 0.5 and 5 eV, a small sphere of it in water absorbs with its most prominent peak at 1.92 eV, where its cross-section for each volume is 88 μm² per μm³ and ε is −3.1 + 2.1i for the polarisation that absorbs most. The sphere's plasmon needs ε₁ near −3.5 and a small ε₂.", "From 0.31 eV to 0.63 eV, ε₁ is negative for one polarisation and positive for another, and that is the widest of several such stretches. But to count as hyperbolic it has to be larger in size than ε₂ in both, and no such range is 0.05 eV wide. Within that stretch it comes nearest at 0.48 eV, where ε is −115 + 93i across c and 51 + 64i along c."]}, "run_times": {"this_property": ["r²SCAN+rVV10 single point with independent-particle optics (4 atoms, 500 k-points, 54 empty bands, k·p interpolation between the k-points): 22 min on 4 vCPUs (AMD EPYC)."]}}